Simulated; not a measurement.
{"formula": "Tl2HgThBr6", "space_group": "R3", "property": "relaxed structure and formation energy", "method": {"name": "r²SCAN+rVV10", "program": "our DFT code"}, "notes": ["The values with spin–orbit coupling rest on a further run, with no atom moved. All the others leave it out. In our tests on ThN and ThTe, the coupling raised the formation energy by 0.01 eV per atom in our DFT code, but by 0.06 and 0.03 in VASP.", "The hull is built from a list of measured and predicted phases of these elements, in the same method. Most of those were relaxed by a learned potential and then loosely by DFT, which in a few left the potential's cell as it was.", "In our tests the cohesive energies of Th to Cm missed by up to 1 eV per atom.", "Without spin–orbit coupling, which lowers free atoms of Tl, Pb, Bi and Po, the cohesive energy is too high.", "A label such as Tl1 counts that element's sites, in the structure's order.", "Our list of phases has no other structure of this formula, so none was compared.", "Thorium has no stable isotope, so this crystal is radioactive.", "Without spin–orbit coupling, the gap in r²SCAN+rVV10 of a halide of Tl or Pb is typically about 10% too narrow.", "With spin–orbit coupling a gap in r²SCAN+rVV10 is usually too narrow, so it needn't be nearer the real one than the gap without."], "caution": "Some of these results are doubtful; see the notes after them.", "values": {"formation_energy_eV_per_atom": -1.284, "energy_above_hull_meV_per_atom": 109, "cohesive_energy_eV_per_atom": 3.35, "band_gap_eV": 3.56, "gap_is_direct": false, "least_direct_gap_eV": 3.69, "density_g_per_cm3": 5.35, "volume_Å3_per_atom": 40.99, "magnetic_order": "none", "formation_energy_with_spin_orbit_eV_per_atom": -1.239, "band_gap_with_spin_orbit_eV": 3.25, "least_direct_gap_with_spin_orbit_eV": 3.36, "dimensions_of_bonding": 3, "is_polar": true, "nearest_neighbours_Å": {"Th–Br": 2.84, "Tl–Br": 3.23, "Tl–Hg": 3.43}, "neighbours": {"Tl1": "6 Br (3 at 3.29 and 3 at 3.32 Å) and 1 Hg at 3.43 Å", "Tl2": "6 Br (3 at 3.23 and 3 at 3.36 Å)", "Hg": "1 Tl at 3.43 Å", "Th": "6 Br (3 at 2.84 and 3 at 2.85 Å) [ThBr₆ octahedron]", "Br1": "1 Th at 2.85 Å and 2 Tl at 3.32 and 3.36 Å", "Br2": "1 Th at 2.84 Å and 2 Tl at 3.23 and 3.29 Å"}, "lowest_mixture_of_other_formulas": [{"formula": "Tl2ThBr6", "space_group": "C2/c", "share_of_atoms": 0.9, "formation_energy_eV_per_atom": -1.547, "structure_is_by_analogy": true}, {"formula": "Hg", "share_of_atoms": 0.1}], "energy_above_that_mixture_meV_per_atom": 109}, "structure": {"cell": {"a": 7.743, "c": 23.681}, "sites": [["Tl", "3a", 0, 0, 0], ["Tl", "3a", 0, 0, 0.4675], ["Hg", "3a", 0, 0, 0.145], ["Th", "3a", 0, 0, 0.6399], ["Br", "9b", 0.007, 0.4052, 0.2368], ["Br", "9b", 0.0748, 0.7346, 0.3761]], "relaxed_in": "r²SCAN+rVV10", "before_relaxation": {"source": "a calculated one from the Alexandria database", "space_group": "R3", "cell": {"a": 8.282, "c": 23.107}, "sites": [["Tl", "3a", 0, 0, 0], ["Tl", "3a", 0, 0, 0.4728], ["Hg", "3a", 0, 0, 0.1628], ["Th", "3a", 0, 0, 0.6582], ["Br", "9b", 0.0363, 0.4182, 0.2506], ["Br", "9b", 0.0615, 0.6923, 0.394]]}}, "notes_on_the_results": {"notes": ["DFT reaches this structure both by itself and after a learned potential has taken the relaxation's first steps. No distortion of lower symmetry was looked for, except any that an order of spins or orbitals brings, so the crystal may be unstable against one.", "The crystal's relaxation moved far from the starting structure.", "Through its 6 Br, Tl1 shares edges with 3 Th, and corners with 6 Tl (Tl–Br–Tl 114 to 153°). Through its 6 Br, Tl2 shares a face with 1 Th, and corners with 6 Tl (Tl–Br–Tl 114 to 153°) and 3 Th. Through its 6 Br, Th shares a face with 1 Tl, edges with 3 Tl, and corners with 3 Tl. That count leaves out Hg.", "The formation energy is relative to hcp Tl, solid Hg, fcc Th and solid Br₂.", "No moments survive from a start with parallel spins.", "The band gap is indirect, from Γ to a point near k = (0.3, 0.21, 1.38). The least direct gap lies at Γ. Here k is in the reciprocal axes of the conventional cell."], "on_the_method": {"known_error": "On compounds with a large volume per atom in our tests, it missed measured formation enthalpies by 0.06 eV per atom and volumes by 1.7% on average. Its competing phases and elements may have used any of our builds. Put on one zero, their energies agreed within 0.13 meV per atom in nine of ten, but about one magnetic run in fifty ended in another state."}}, "run_times": {"relaxation_and_ground_state": ["The learned potential PET-MAD, first guess at the structure, which DFT may not use (10 atoms): 10 s on 4 vCPUs (Intel Xeon).", "Our DFT code, r²SCAN+rVV10 single point, 3 runs (10 atoms): from 14 s (25 k-points, spin-polarised) to 14 s (16 k-points) on 4 vCPUs (Intel Xeon), summing to 42 s.", "Our DFT code, r²SCAN+rVV10 relaxation, 2 runs (10 atoms): 13 s (100 k-points, 2 steps) and 16 s (25 k-points, 8 steps) on 16 vCPUs (Intel Xeon).", "Our DFT code, r²SCAN+rVV10 relaxation, 2 runs (10 atoms, 16 k-points): 14 s (2 steps) and 18 s (6 steps) on 4 vCPUs (Intel Xeon).", "Our DFT code, r²SCAN+rVV10 single point with band energies, 2 runs (10 atoms, 25 k-points): 14 s (bands at 56 k-points) and 22 s (bands at 53 k-points) on 16 vCPUs (Intel Xeon).", "Our DFT code, r²SCAN+rVV10 single point with band energies (10 atoms, 25 k-points, bands at 21 k-points): 12 s on 4 vCPUs (Intel Xeon).", "Our DFT code, r²SCAN+rVV10+SOC single point with band energies, 2 runs (10 atoms, 16 k-points): 13 s (with a search for the band edges over many further k-points) and 19 s (bands at 10 k-points) on 16 vCPUs (Intel Xeon).", "Together these used 32 vCPU-minutes."]}}